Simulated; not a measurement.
{"formula": "BaPt(AsO4)2", "space_group": "P-3", "property": "band gap", "method": {"name": "HSE06, without phonons or spin–orbit coupling, but for the values that name the coupling", "program": "dft", "known_error": "We have no test on such crystals, and in our tests on nine compounds of Pd, Pt or Ir without moments, none an oxide, fluoride or chloride, HSE06 missed the measured gap by 0.3 eV on average, either way."}, "notes": ["If this gap lies between the filled and the empty d levels of Pt, excitations within that shell can absorb light far below it.", "HSE06's band edges were sought on its k-mesh, at points where the ground state's bands lie at or near their edges, and where its own levels pointed to a narrower gap. So a place that symmetry doesn't fix is usually taken from those bands, and is only rough.", "The change that spin–orbit coupling makes to the gap is from HSE06 made self-consistent with it.", "Coordinates of k are in the reciprocal axes of the conventional cell."], "values": {"band_gap_eV": 4.27, "gap_type": "indirect", "valence_top_at": "near k = (0.47, −0.37, 0.46)", "conduction_bottom_at": "near k = (0.21, 0.15, 0.41)", "least_direct_gap_eV": 4.31, "least_direct_gap_at": "near k = (0.23, 0.16, 0.45)", "band_gap_with_spin_orbit_eV": 4.25, "least_direct_gap_with_spin_orbit_eV": 4.28}, "structure": {"cell": {"a": 4.941, "c": 7.956}, "sites": [["Ba", "1a", 0, 0, 0], ["Pt", "1b", 0, 0, 0.5], ["As", "2d", "1/3", "2/3", 0.2858], ["O", "2d", "1/3", "2/3", 0.0766], ["O", "6g", 0.0133, 0.3212, 0.3432]], "relaxed_in": "r²SCAN", "starting_structure": "a calculated one from the Alexandria database"}, "ground_state": {"method": "r²SCAN", "program": "dft", "energy_above_hull_meV_per_atom": 26, "band_gap_eV": 2.87, "band_gap_with_spin_orbit_eV": 2.84, "magnetic_order": "none"}, "notes_on_the_results": {"notes": ["At their nearest, the two edges' k-points lie 0.24 Å⁻¹ apart."]}, "run_times": {"this_property": ["HSE06 single point with band energies, 2 runs (12 atoms): 13 s (24 k-points, bands at 3 k-points) and 17 s (75 k-points, bands at 6 k-points) on 16 vCPUs (AMD EPYC).", "HSE06+SOC single point with band energies (12 atoms, 24 k-points, bands at 3 k-points): 83 s on 16 vCPUs (AMD EPYC).", "Together these used 30 vCPU-minutes."]}}